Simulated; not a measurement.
{"series": "A metal's adatom takes a ligand from the terrace and desorbs (the metal and its face: Nb on Nb(110); the atoms of that element that it already has: 2; its other ligands, which are O atoms: 0; the atoms of that element on the cell's terrace: 4)", "what_changes": "the element that it takes", "about": "These values are gathered from the members' own records, and the series may have further members that aren't given here. A pair of members is compared in the methods that have both. The methods disagree on it if two put it in opposite orders, each by more than any stated margin, and it's otherwise too close to tell if one is within that margin. Signs are counted likewise. A percentage is null where the mean size is within the margin. Agreement between methods doesn't show that they're right.", "quantities": [{"quantity": "the barrier to the ligand's uptake, from the lowest earlier minimum, in eV", "methods_and_checks": ["Plane-wave PAW DFT on slabs in the DFT code, with no zero-point terms. A learned potential proposed the structures, r²SCAN+rVV10 converged them, and any other method is a single point on those. This sort of step hasn't been checked against measurements. In a related check of 14 measured bonds of H, O, Cl and I atoms to metals, r²SCAN+rVV10 overbound by a mean 12% (28% in the four with a halogen), where RPBE erred by 5%. RPBE has no dispersion term, so can put a state that dispersion binds, as it does a large adsorbed molecule, far too high. The methods' agreement is therefore also counted without it. Each member's path starts from just one arrangement. So a difference of several tenths of an eV, or as much as a barrier itself, may only reflect the side from which the ligand comes, or a missed path."], "members": [{"member": "F", "note": "Its own record lists a doubt. It counts from a form of the surface 0.11 eV below the prepared one. The barrier counts from before a move of 1.9 Å to the path's start, whose own saddle wasn't located. ", "r²SCAN+rVV10": 0.85, "rev-vdW-DF2": 0.8, "RPBE": 0.79}, {"member": "Cl", "note": "Its own record lists a doubt. One of its adsorbed product's ligands still sits in a hollow of the terrace. The barrier's saddle is that of the approach across the terrace, with the new bond's atoms still 4.3 Å apart. The new bond forms over another saddle than the barrier's, which r²SCAN+rVV10 puts at +0.58 eV from the surface before the step.", "r²SCAN+rVV10": 0.58, "rev-vdW-DF2": 0.49, "RPBE": 0.46}, {"member": "Br", "note": "Its own record lists a doubt. It counts from a form of the surface 0.11 eV below the prepared one. One of its adsorbed product's ligands still sits in a hollow of the terrace.", "r²SCAN+rVV10": 0.44, "rev-vdW-DF2": 0.37, "RPBE": 0.35}], "agreement": {"margin": 0.03, "all methods but RPBE": {"on_each_member's_sign": {"agree": 3, "disagree": 0}, "on_each_pair's_order": {"agree": 3, "disagree": 0}}, "all methods": {"on_each_member's_sign": {"agree": 3, "disagree": 0}, "on_each_pair's_order": {"agree": 3, "disagree": 0}}, "rev-vdW-DF2 against r²SCAN+rVV10": {"on_each_member's_sign": {"agree": 3, "disagree": 0}, "on_each_pair's_order": {"agree": 3, "disagree": 0}, "mean_difference": -0.07, "mean_absolute_difference_as_percent_of_the_mean_size": 11.2, "mean_absolute_difference_in_changes_between_members_as_percent_of_their_mean_size": 9.8}, "RPBE against r²SCAN+rVV10": {"on_each_member's_sign": {"agree": 3, "disagree": 0}, "on_each_pair's_order": {"agree": 3, "disagree": 0}, "mean_difference": -0.09, "mean_absolute_difference_as_percent_of_the_mean_size": 14.4, "mean_absolute_difference_in_changes_between_members_as_percent_of_their_mean_size": 14.6}}}, {"quantity": "the reaction energy of the ligand's uptake, to the lowest adsorbed product found, in eV", "methods_and_checks": ["Plane-wave PAW DFT on slabs in the DFT code, with no zero-point terms. A learned potential proposed the structures, r²SCAN+rVV10 converged them, and any other method is a single point on those. This sort of step hasn't been checked against measurements. In a related check of 14 measured bonds of H, O, Cl and I atoms to metals, r²SCAN+rVV10 overbound by a mean 12% (28% in the four with a halogen), where RPBE erred by 5%. RPBE has no dispersion term, so can put a state that dispersion binds, as it does a large adsorbed molecule, far too high. The methods' agreement is therefore also counted without it."], "members": [{"member": "F", "note": "Its own record lists a doubt. It counts from a form of the surface 0.11 eV below the prepared one.", "r²SCAN+rVV10": 0.76, "rev-vdW-DF2": 0.68, "RPBE": 0.63}, {"member": "Cl", "note": "Its own record lists a doubt. One of its adsorbed product's ligands still sits in a hollow of the terrace.", "r²SCAN+rVV10": 0.46, "rev-vdW-DF2": 0.37, "RPBE": 0.37}, {"member": "Br", "note": "Its own record lists a doubt. It counts from a form of the surface 0.11 eV below the prepared one. One of its adsorbed product's ligands still sits in a hollow of the terrace.", "r²SCAN+rVV10": 0.29, "rev-vdW-DF2": 0.23}]}, {"quantity": "the desorption energy of the lowest adsorbed product found, in eV", "methods_and_checks": ["Plane-wave PAW DFT on slabs in the DFT code, with no zero-point terms. A learned potential proposed the structures, r²SCAN+rVV10 converged them, and any other method is a single point on those. This sort of step hasn't been checked against measurements. In a related check of 14 measured bonds of H, O, Cl and I atoms to metals, r²SCAN+rVV10 overbound by a mean 12% (28% in the four with a halogen), where RPBE erred by 5%. RPBE has no dispersion term, so can put a state that dispersion binds, as it does a large adsorbed molecule, far too high. The methods' agreement is therefore also counted without it."], "members": [{"member": "F", "note": "Its own record lists a doubt.", "r²SCAN+rVV10": 3.92, "rev-vdW-DF2": 3.63, "RPBE": 2.39}, {"member": "Cl", "note": "Its own record lists a doubt. One of its adsorbed product's ligands still sits in a hollow of the terrace.", "r²SCAN+rVV10": 5.32, "rev-vdW-DF2": 5.05, "RPBE": 3.07}, {"member": "Br", "note": "Its own record lists a doubt. One of its adsorbed product's ligands still sits in a hollow of the terrace.", "r²SCAN+rVV10": 5.75, "rev-vdW-DF2": 5.45, "RPBE": 3.33}], "agreement": {"margin": 0.03, "all methods but RPBE": {"on_each_member's_sign": {"agree": 3, "disagree": 0}, "on_each_pair's_order": {"agree": 3, "disagree": 0}}, "all methods": {"on_each_member's_sign": {"agree": 3, "disagree": 0}, "on_each_pair's_order": {"agree": 3, "disagree": 0}}, "rev-vdW-DF2 against r²SCAN+rVV10": {"on_each_member's_sign": {"agree": 3, "disagree": 0}, "on_each_pair's_order": {"agree": 3, "disagree": 0}, "mean_difference": -0.287, "mean_absolute_difference_as_percent_of_the_mean_size": 5.7, "mean_absolute_difference_in_changes_between_members_as_percent_of_their_mean_size": 1.6}, "RPBE against r²SCAN+rVV10": {"on_each_member's_sign": {"agree": 3, "disagree": 0}, "on_each_pair's_order": {"agree": 3, "disagree": 0}, "mean_difference": -2.07, "mean_absolute_difference_as_percent_of_the_mean_size": 41.4, "mean_absolute_difference_in_changes_between_members_as_percent_of_their_mean_size": 48.6}}}, {"quantity": "the reaction energy, to the product in the gas, in eV", "methods_and_checks": ["Plane-wave PAW DFT on slabs in the DFT code, with no zero-point terms. A learned potential proposed the structures, r²SCAN+rVV10 converged them, and any other method is a single point on those. This sort of step hasn't been checked against measurements. In a related check of 14 measured bonds of H, O, Cl and I atoms to metals, r²SCAN+rVV10 overbound by a mean 12% (28% in the four with a halogen), where RPBE erred by 5%. RPBE has no dispersion term, so can put a state that dispersion binds, as it does a large adsorbed molecule, far too high. The methods' agreement is therefore also counted without it."], "members": [{"member": "F", "note": "Its own record lists a doubt. It counts from a form of the surface 0.11 eV below the prepared one.", "r²SCAN+rVV10": 4.68, "rev-vdW-DF2": 4.31, "RPBE": 3.02}, {"member": "Cl", "note": "Its own record lists a doubt. One of its adsorbed product's ligands still sits in a hollow of the terrace.", "r²SCAN+rVV10": 5.78, "rev-vdW-DF2": 5.42, "RPBE": 3.44}, {"member": "Br", "note": "Its own record lists a doubt. It counts from a form of the surface 0.11 eV below the prepared one. One of its adsorbed product's ligands still sits in a hollow of the terrace.", "r²SCAN+rVV10": 6.04, "rev-vdW-DF2": 5.69, "RPBE": 3.61}], "agreement": {"margin": 0.03, "all methods but RPBE": {"on_each_member's_sign": {"agree": 3, "disagree": 0}, "on_each_pair's_order": {"agree": 3, "disagree": 0}}, "all methods": {"on_each_member's_sign": {"agree": 3, "disagree": 0}, "on_each_pair's_order": {"agree": 3, "disagree": 0}}, "rev-vdW-DF2 against r²SCAN+rVV10": {"on_each_member's_sign": {"agree": 3, "disagree": 0}, "on_each_pair's_order": {"agree": 3, "disagree": 0}, "mean_difference": -0.36, "mean_absolute_difference_as_percent_of_the_mean_size": 6.5, "mean_absolute_difference_in_changes_between_members_as_percent_of_their_mean_size": 1.5}, "RPBE against r²SCAN+rVV10": {"on_each_member's_sign": {"agree": 3, "disagree": 0}, "on_each_pair's_order": {"agree": 3, "disagree": 0}, "mean_difference": -2.14, "mean_absolute_difference_as_percent_of_the_mean_size": 39.0, "mean_absolute_difference_in_changes_between_members_as_percent_of_their_mean_size": 56.6}}}]}